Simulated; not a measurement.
{"formula": "Ba6Rh2Pd", "space_group": "P-31m", "property": "Bader charges", "method": {"name": "r²SCAN, with Bader's analysis of the density", "program": "our DFT code", "known_error": "In our tests on over 100 crystals, our DFT code's and VASP's mean charges of an element differed by 0.01 e in the median, and by about 0.3 e at most, in perchlorates, where our DFT code's match a calculation with all the electrons."}, "notes": ["A Bader charge is not an oxidation state: in a salt it's usually smaller, and in an alloy it also counts how the atoms share the space.", "Our own script averages the atoms' charges, and gives any maximum of the density on a bond between two like atoms of a non-metal or metalloid to those atoms.", "Electrons between the atoms, as in an electride, count as an atom's unless the density has a maximum there."], "caution": "The crystal's structure or ground state is in some doubt; see the notes after the results.", "values": {"mean_charges_e": {"Ba": 0.9, "Rh": -1.83, "Pd": -1.64}, "mean_basin_volumes_Å3": {"Ba": 39.7, "Rh": 43.3, "Pd": 48.5}, "electrons_outside_the_atoms_per_formula_unit": 0.12}, "structure": {"cell": {"a": 7.681, "c": 7.375}, "sites": [["Ba", "6k", 0.3391, 0, 0.2331], ["Rh", "2c", "1/3", "2/3", 0], ["Pd", "1b", 0, 0, 0.5]], "relaxed_in": "r²SCAN", "starting_structure": "a calculated one from the Alexandria database"}, "ground_state": {"method": "r²SCAN", "program": "our DFT code", "energy_above_hull_meV_per_atom": 32, "magnetic_order": "ferromagnetic", "kind_of_order_is_decided_in_this_method": false}, "notes_on_the_results": {"notes": ["The density has maxima away from the nuclei, whose 0.12 electrons per formula unit belong to no atom.", "The remaining notes are on the crystal's structure and ground state.", "The magnetic order is undecided, since a rougher run with opposed spins, which are slight within the atomic spheres, ended near or below parallel spins and wasn't followed up. DFT often gives a metal weak moments that the real one lacks, so this one's may not be real."]}, "run_times": {"this_property": ["Our DFT code, r²SCAN single point with Bader charges (9 atoms, 7×7×7 k-mesh, spin-polarised): 95 s on 16 vCPUs (Intel Xeon)."]}}